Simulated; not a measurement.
{"formula": "Ca2YHfBi4", "space_group": "P2/m", "property": "electric field gradients and quadrupole couplings", "method": {"name": "r²SCAN+rVV10", "program": "dft", "known_error": "In our tests on 74 crystals, 83 quadrupole couplings of various elements lay typically 10% from the measured ones, and within 25% four times in five, though small ones can be far off."}, "notes": ["The gradients are for atoms at rest. Vzz is the tensor's principal value of largest size. A coupling is the size of eQVzz/h, for the isotope's tabulated quadrupole moment Q (Stone, IAEA, INDC(NDS)-0833, 2021, and for Bi arXiv:2503.19488). A site's number counts its element's sites in the structure's order. The gradients are calculated with harder PAW data than usual, which can change the gradients at elements other than Bi by about a tenth.", "Spin–orbit coupling is left out, which can move the gradients at and beside Hf and Bi. In our tests it moved some heavy elements' by next to nothing, and Bi's in Bi₂Se₃ by over half."], "caution": "Some of these results are doubtful; see the notes after them.", "structure": {"cell": {"a": 7.583, "b": 4.346, "c": 7.883, "beta": 108.34}, "sites": [["Ca", "1a", 0, 0, 0], ["Ca", "1e", 0.5, 0.5, 0], ["Y", "1f", 0, 0.5, 0.5], ["Hf", "1g", 0.5, 0, 0.5], ["Bi", "2m", 0.2569, 0, 0.7356], ["Bi", "2n", 0.2682, 0.5, 0.2708]], "relaxed_in": "r²SCAN+rVV10", "starting_structure": "a calculated one from the Alexandria database"}, "values": {"sites": {"Ca1": {"Vzz_1e21_V_per_m2": -0.25, "asymmetry": 0.33, "isotope": "43Ca", "quadrupole_coupling_size_MHz": 0.243, "highest_NQR_line_MHz": 0.052}, "Ca2": {"Vzz_1e21_V_per_m2": 0.23, "asymmetry": 0.73, "isotope": "43Ca", "quadrupole_coupling_size_MHz": 0.222, "highest_NQR_line_MHz": 0.045}, "Y": {"Vzz_1e21_V_per_m2": -1.25, "asymmetry": 0.7}, "Hf": {"Vzz_1e21_V_per_m2": -3.84, "asymmetry": 0.8, "isotope": "177Hf", "quadrupole_coupling_size_MHz": 313, "highest_NQR_line_MHz": 62.5}, "Bi1": {"Vzz_1e21_V_per_m2": -10.2, "asymmetry": 0.94, "Vzz_axis": "at 77° to its shortest bond (to Hf)", "isotope": "209Bi", "quadrupole_coupling_size_MHz": 104, "highest_NQR_line_MHz": 16.1}, "Bi2": {"Vzz_1e21_V_per_m2": -12.4, "asymmetry": 0.58, "Vzz_axis": "at 77° to its shortest bond (to Hf)", "isotope": "209Bi", "quadrupole_coupling_size_MHz": 126, "highest_NQR_line_MHz": 20.5}}}, "ground_state": {"method": "r²SCAN+rVV10", "program": "dft", "energy_above_hull_meV_per_atom": 26, "magnetic_order": "none"}, "notes_on_the_results": {"notes": ["By Löwdin's projections, Bi1's p orbital along the axis of Vzz holds 1.34 electrons, and the two across it 1.31 each on average; Bi2's p orbital along the axis of Vzz holds 1.33 electrons, and the two across it 1.30 each on average. These counts move charge from anions to cations, so they compare only between sites with like neighbours, and to about 0.03 electron. In our tests an imbalance of under 0.2 electron followed the gradient poorly.", "At Ca1, Ca2, Y and Hf, a coarser mesh of k-points may change the gradient by up to a quarter, or by 0.04 × 10²¹ V/m² where it is small.", "Where the asymmetry is near 1, Vzz's sign and axis say little."]}, "run_times": {"this_property": ["r²SCAN+rVV10 single point with electric field gradients, 2 runs (8 atoms, 800 eV cutoff): 58 s (784 k-points) and 1.8 min (1,620 k-points) on 16 vCPUs (AMD EPYC).", "r²SCAN+rVV10 single point (8 atoms, 384 k-points): 18 s on 16 vCPUs (AMD EPYC).", "Together these used 49 vCPU-minutes."]}}